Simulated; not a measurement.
{"formula": "ZnSiO3", "space_group": "C2/c", "property": "lattice thermal conductivity", "of": {"temperature_K": 600}, "method": {"name": "the phonons' Boltzmann equation with three-phonon, four-phonon and isotope scattering, and wave-like tunnelling between branches, on forces from r²SCAN", "program": "The DFT code, phono3py 4.13 and FourPhonon 1.3, with our own scripts for the force constants", "known_error": "In our test of r²SCAN near 300 K on 7 crystals with such strongly damped phonons, it was typically a factor of 1.4 from the measured value, and mostly too low."}, "notes": ["The conductivity is a mean over directions, for the perfect lattice as it is at 0 K, whether or not that survives to this temperature.", "The force constants were fitted to the forces in 70 randomly displaced supercells, with Born charges found by perturbation theory with r²SCAN.", "The strongest bonds set the cubic forces' share, which says little of a loosely held atom.", "The carriers' medians are weighted by the heat that each mode carries, and that of the free path needn't be the product of the other two. These medians follow whichever modes still carry the heat, so more scattering can raise them.", "The carriers' speed along a direction is only its part that way, and the figures that name no direction are of the mean.", "Branches are counted from the lowest at each wavevector.", "The phonons' mesh has 350 wavevectors, and a listed mode's share of the heat is that of all its equivalent wavevectors together. The modes nearest Γ also stand for the longer waves that the mesh misses, so their shares, and those of the lowest frequencies, depend on the mesh. The four-phonon rates are sampled at random, so the lifetime and share of a mode that is scattered mostly that way can be far off.", "Tunnelling between branches is in the conductivity, and is left out of the shares of the heat and of the medians. Tunnelling isn't calculated again for any figure in grains, with one isotope or without four-phonon scattering.", "The grains' walls are taken to scatter every phonon.", "Wavevectors q are in the reciprocal axes of the conventional cell.", "The remaining notes are on the crystal's structure and ground state.", "The measured crystal that matches it was made under high pressure, and may be only metastable at normal pressure.", "The gap in r²SCAN is typically 20 to 30% too narrow, by our tests."], "caution": "Some of these results are doubtful; see the notes after them.", "structure": {"cell": {"a": 9.8, "b": 9.204, "c": 5.294, "beta": 111.72}, "sites": [["Zn", "4e", 0, 0.109, 0.25], ["Zn", "4e", 0, 0.766, 0.25], ["Si", "8f", 0.1976, 0.4154, 0.2334], ["O", "8f", 0.1207, 0.2606, 0.1253], ["O", "8f", 0.1231, 0.0865, 0.644], ["O", "8f", 0.1448, 0.4735, 0.4737]], "relaxed_in": "r²SCAN", "starting_structure": "a measured one from the Crystallography Open Database"}, "values": {"conductivity_W_per_m_K": 2.2, "conductivity_by_axis_W_per_m_K": {"a": 1.6, "b": 1.4, "c": 3.4}, "principal_conductivities_W_per_m_K": [1.4, 1.6, 3.7], "isotopically_pure_conductivity_W_per_m_K": 2.2, "conductivity_in_100_nm_grains_W_per_m_K": 2.1, "lattice_thermal_diffusivity_mm2_per_s": 0.68, "isochoric_heat_capacity_MJ_per_m3_K": 3.28, "heat_carriers": {"median_free_path_nm": 2.0, "median_speed_km_per_s": 3.0, "median_lifetime_ps": 0.82, "percent_of_heat_capacity_that_carries_half_the_heat": 2.1}, "heat_carriers_along_the_best_direction": {"median_speed_km_per_s": 2.6, "median_lifetime_ps": 0.6, "percent_of_heat_capacity_that_carries_half_the_heat": 2.6}, "heat_carriers_along_the_worst_direction": {"median_speed_km_per_s": 2.1, "median_lifetime_ps": 2.0, "percent_of_heat_capacity_that_carries_half_the_heat": 0.25}, "frequency_below_which_heat_is_carried_cm-1": {"50%": 111, "90%": 728}, "percent_of_heat_by_frequency_cm-1": {"0 to 100": 49, "100 to 200": 18, "200 to 300": 9, "300 to 400": 5, "400 to 500": 3, "500 to 600": 2, "600 to 700": 3, "700 to 800": 5, "800 to 900": 1, "900 to 1000": 2, "over 1000": 4}, "percent_of_heat_by_branch": {"1": 14, "2": 18, "3": 15, "4": 1, "5": 1, "6": 1, "7 to 60": 49}, "modes_that_carry_the_most_heat": [{"branch": 3, "at": "q = (1/5, 0, 0)", "equivalent_wavevectors": 2, "frequency_cm-1": 48, "speed_km_per_s": 6.7, "lifetime_ps": 7.1, "percent_of_heat": 3.9}, {"branch": 2, "at": "q = (0, 1/5, 0)", "equivalent_wavevectors": 2, "frequency_cm-1": 31, "speed_km_per_s": 4.1, "lifetime_ps": 14, "percent_of_heat": 2.9}, {"branch": 1, "at": "q = (1/5, 1/5, 0)", "equivalent_wavevectors": 4, "frequency_cm-1": 31, "speed_km_per_s": 3.0, "lifetime_ps": 13, "percent_of_heat": 2.6}, {"branch": 2, "at": "q = (0, 0, 1/7)", "equivalent_wavevectors": 2, "frequency_cm-1": 39, "speed_km_per_s": 4.0, "lifetime_ps": 9.0, "percent_of_heat": 2.3}, {"branch": 3, "at": "q = (1/5, 1/5, 0)", "equivalent_wavevectors": 4, "frequency_cm-1": 65, "speed_km_per_s": 6.3, "lifetime_ps": 2.3, "percent_of_heat": 2.0}, {"branch": 3, "at": "q = (1/5, 0, −1/7)", "equivalent_wavevectors": 2, "frequency_cm-1": 55, "speed_km_per_s": 6.1, "lifetime_ps": 3.4, "percent_of_heat": 1.9}, {"branch": 3, "at": "q = (0, 0, 1/7)", "equivalent_wavevectors": 2, "frequency_cm-1": 77, "speed_km_per_s": 6.4, "lifetime_ps": 2.6, "percent_of_heat": 1.7}, {"branch": 3, "at": "q = (0, 1/5, 0)", "equivalent_wavevectors": 2, "frequency_cm-1": 39, "speed_km_per_s": 5.2, "lifetime_ps": 4.5, "percent_of_heat": 1.5}], "heat_capacity_weighted_anharmonic_linewidth_percent_of_frequency": 6.3, "cubic_forces_at_classical_thermal_displacements_percent_of_harmonic": 19, "four_phonon_percent_of_heat_carrying_phonons_scattering": 25, "tunnelling_percent_of_conductivity": 37}, "ground_state": {"method": "r²SCAN", "program": "dft", "energy_above_hull_meV_per_atom": 28, "magnetic_order": "none"}, "notes_on_the_results": {"notes": ["The direction of the lowest principal value lies along b.", "The conductivity would be 25% higher without four-phonon scattering, and unchanged in the relaxation-time approximation.", "Our own correction for the longest sound waves, which phono3py's mesh samples poorly, gives 8% of the conductivity.", "At 600 K its phonons are strongly damped. Heat then also shifts their frequencies, which is left out, and can change the value by a third or more.", "A separate calculation of its harmonic spectrum, by frozen waves, found no imaginary mode at its own wavevectors."]}, "run_times": {"this_property": ["Drawing of randomly displaced supercells: 2 s on 4 vCPUs (AMD EPYC).", "r²SCAN single point, 68 runs: from 6 s (60 atoms, 2×2×2 k-mesh) to 27 s (100 atoms, 2×2×2 k-mesh) on 16 vCPUs (AMD EPYC), summing to 13 min.", "r²SCAN single point, 6 runs: from 15 s (60 atoms, 6 k-points) to 17 s (100 atoms, 2 k-points) on 4 vCPUs, summing to 96 s.", "r²SCAN DFPT permittivity and Born charges with their ground state (20 atoms, 45 k-points, 45-point k-mesh for the density and further k-points of its own for the field's response): 31 s on 4 vCPUs (Intel Xeon 6975P-C).", "phono3py and FourPhonon, phonon Boltzmann transport with three-phonon scattering and randomly sampled four-phonon processes, after a fit of force constants to given forces (20 atoms, 350 three-phonon q-points): 4.5 min on 16 vCPUs (AMD EPYC).", "Together these used 4.7 vCPU-hours."]}}